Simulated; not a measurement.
{"material": "P6/mmm YSi₂(10-11) on Pm-3m NbO(100)", "family": "joints between two conductors", "design": {"substrate": "NbO", "film": "YSi2 P6/mmm", "fit": 1}, "method": "One abrupt interface between two stoichiometric slabs in vacuum, at 0 K, with the film strained to the substrate. Indices are on the axes of each space group's standard setting. Each crystal was relaxed beforehand in r²SCAN+rVV10 in VASP. The learned potential PET-MAD ranked its faces and endings, and with D3 chose the arrangement, and but for magnetic metals and some other magnets set the film's thinning and inner displacements and each slab's far face, which DFT holds as they are. r²SCAN+rVV10 in our DFT code (PAW, 480 eV, dipole correction) relaxed up to 6 Å on each side of the interface, and the same atoms of each slab alone, for up to three pairs of endings. The values are those of the pair with the highest work of separation less the cost of its two cuts, which is the potential's less what the bare slabs gain in DFT.", "check_against_measurements": {"summary": "The works were compared with published values for 30 pairs. The 6 pairs of solid elements, whose values rest on estimated surface energies, were 0.27 J/m² off (root mean square), but the 24 of a metal on a carbide, nitride or boride, mostly measured as liquid drops and then raised by 28% (the median by which the solid metals' calculated surface energies exceed their liquids' measured surface tensions), were 1.3 J/m² too high on average, and their differences hardly beat predicting none (1.15 against 1.26 J/m²). The work functions of 41 faces, nearly all of elements, were 0.31 eV off, and 0.11 eV too low on average. Works between other compounds, and the distance, are unchecked. About a fifth of the library was added after this comparison: most of its magnets, ordered alloys and semimetals, every crystal of over 24 atoms, and those with Pr, Nd or a noble gas.", "properties": {"work of separation": {"bar": "missed, with an error in a change of 1.18 J/m², against a bar of 0.45 and 1.44 for predicting no change", "least_change_taken_as_resolved": "1.45 J/m²"}, "contact potential": {"bar": "missed, with an error in a change of 0.41 eV, against a bar of 0.30 and 0.82 for predicting no change", "least_change_taken_as_resolved": "0.45 eV"}}}, "warnings": ["Nothing tests how far the two crystals would react in time, or whether this interface could be grown. Other faces, endings or oxygen contents can give very different values."], "caution": "Some of these results are doubtful; see the notes after them.", "substrate": {"formula": "NbO", "space_group": "Pm-3m", "lattice_lengths_A": [4.208, 4.208, 4.208], "face": "(100)", "cells_in_the_ending": 1, "outer_planes_before_relaxing": "Nb₂O, NbO₂ at 2.1 Å", "on_the_relaxed_bare_face": "each element's outermost atom lies at a depth of 0.0 Å for O and 0.3 Å for Nb", "bare_work_function_eV": 3.44}, "film": {"formula": "YSi2", "space_group": "P6/mmm", "lattice_lengths_A": [4.067, 4.067, 3.975], "face": "(10-11)", "cells_in_the_ending": 1, "outer_planes_before_relaxing": "Si, Y at 0.4 Å, Si at 0.9 Å, Si at 2.6 Å", "on_the_relaxed_bare_face": "each element's outermost atom lies at a depth of 0.0 Å for Si and 0.7 Å for Y", "note": "The lattice lengths are the unstrained crystal's, and the bare levels the strained film's.", "bare_work_function_eV": 4.14}, "fit": "4 cells of YSi₂(10-11) on 5 of NbO(100), with [1-210] along [010], in 88.6 Å² and 150 atoms; the film is strained by +3.5% and −0.9% in the plane and −1.0% along its normal", "values": {"work_of_separation_J_per_m2": 2.63, "shortest_distance_across_A": 2.56, "contact_potential_eV": 0.7}, "standard_errors": {}, "definitions": {"work_of_separation_J_per_m2": "The energy to part the interface into two relaxed slabs, with the film still strained.", "shortest_distance_across_A": "The shortest distance between an atom of the substrate and one of the film.", "contact_potential_eV": "The film's work function less the substrate's, on the bare faces that join."}, "search": ["the learned potential PET-MAD, with D3's dispersion, relaxed 32 placings of 2 pairs of endings, and has a work of separation of 2.62 J/m² for this one", "NbO ends, before relaxing and in one cell of its face, in Nb₂O, NbO₂ at 2.1 Å", "YSi₂ ends, before relaxing and in one cell of its face, in Si, Y at 0.4 Å, Si at 0.9 Å, Si at 2.6 Å"], "other_endings": [], "bonding": "shortest distance across 2.56 Å (Si–Nb, the film's atom first); contacts within 1.17 times their covalent radii and 0.7 Å of both atoms' shortest: Si–Nb 19.2 per nm² at 2.56–3.09 Å, Y–O 1.1 per nm² at 2.98 Å, Y–Nb 6.8 per nm² at 3.17–3.80 Å", "structure": {"cell_A": [[4.208, 0.0, 0.0], [0.0, 21.042, 0.0], [0.0, 0.0, 38.4]], "symbols": "Nb O O Nb Nb O Nb O O Nb Nb O Nb O O Nb Nb O Nb O O Nb Nb O Nb O O Nb Nb O Nb O O Nb Nb O Nb O O Nb Nb O Nb O O Nb Nb O Nb O O Nb Nb O Nb O O Nb Nb O Nb O O Nb Nb O Nb O O Nb Nb O Nb O O Nb Nb O Nb O O Nb Nb O Nb O O Nb Nb O Si Y Si Si Y Si Si Y Si Si Y Si Si Y Si Si Y Si Si Y Si Si Y Si Si Y Si Si Y Si Si Y Si Si Y Si Si Y Si Si Y Si Si Y Si Si Y Si Si Y Si Si Y Si Si Y Si Si Y Si", "substrate_atoms": 90, "positions_from_the_learned_potential_A": [[2.1, 2.12, 7.3], [2.1, 0.01, 7.17], [4.2, 2.11, 7.17], [4.2, 2.11, 9.19], [2.1, 21.04, 9.19], [4.2, 0.01, 9.36], [2.1, 2.11, 11.45], [2.09, 0.01, 11.38], [4.2, 2.11, 11.38], [0.02, 2.11, 13.48], [2.1, 21.03, 13.48], [4.2, 0.0, 13.48], [2.13, 2.09, 15.52], [2.09, 0.01, 15.6], [0.01, 2.07, 15.58], [0.16, 2.11, 17.75], [2.08, 0.09, 17.77], [4.2, 0.04, 17.41], [2.1, 6.32, 7.3], [2.1, 4.21, 7.17], [4.2, 6.32, 7.17], [4.2, 6.32, 9.19], [2.1, 4.2, 9.19], [4.2, 4.21, 9.36], [2.1, 6.32, 11.45], [2.09, 4.22, 11.38], [4.2, 6.32, 11.38], [0.03, 6.32, 13.47], [2.12, 4.18, 13.47], [0.02, 4.22, 13.48], [2.18, 6.31, 15.57], [2.15, 4.2, 15.54], [0.08, 6.36, 15.57], [0.13, 6.16, 17.68], [2.2, 4.16, 17.67], [0.07, 4.14, 17.22], [2.1, 10.53, 7.3], [2.1, 8.42, 7.17], [4.2, 10.53, 7.17], [4.2, 10.53, 9.19], [2.1, 8.41, 9.19], [4.2, 8.42, 9.36], [2.1, 10.53, 11.45], [2.09, 8.42, 11.38], [4.2, 10.52, 11.38], [0.01, 10.53, 13.5], [2.13, 8.4, 13.49], [0.02, 8.43, 13.51], [2.13, 10.52, 15.7], [2.15, 8.42, 15.62], [0.02, 10.5, 15.65], [0.07, 10.56, 17.8], [2.25, 8.33, 17.73], [0.15, 8.37, 17.74], [2.1, 14.74, 7.3], [2.1, 12.63, 7.17], [4.2, 14.74, 7.17], [4.2, 14.74, 9.19], [2.1, 12.62, 9.19], [4.2, 12.63, 9.36], [2.1, 14.73, 11.45], [2.09, 12.63, 11.38], [4.2, 14.73, 11.38], [4.19, 14.73, 13.48], [2.1, 12.61, 13.49], [4.2, 12.63, 13.53], [2.02, 14.77, 15.62], [2.1, 12.65, 15.62], [4.12, 14.69, 15.58], [4.08, 14.86, 17.67], [1.97, 12.58, 17.69], [4.09, 12.7, 17.8], [2.1, 18.95, 7.3], [2.1, 16.84, 7.17], [4.2, 18.94, 7.17], [4.2, 18.94, 9.19], [2.1, 16.83, 9.19], [4.2, 16.84, 9.36], [2.1, 18.94, 11.45], [2.09, 16.84, 11.38], [4.2, 18.94, 11.38], [4.18, 18.94, 13.49], [2.07, 16.84, 13.49], [4.18, 16.84, 13.51], [2.05, 18.96, 15.58], [2.01, 16.86, 15.61], [4.17, 18.97, 15.59], [3.99, 19.02, 17.74], [1.99, 16.8, 17.79], [4.08, 16.93, 17.43], [2.91, 4.15, 31.23], [0.8, 6.35, 30.56], [0.8, 3.33, 30.41], [2.91, 7.18, 28.49], [2.9, 4.14, 28.08], [0.8, 6.43, 27.67], [0.8, 4.86, 25.92], [2.9, 7.11, 25.5], [2.9, 4.11, 25.07], [2.87, 2.58, 23.29], [0.71, 4.84, 22.94], [2.71, 7.02, 22.25], [2.36, 6.2, 19.32], [0.34, 8.08, 20.28], [0.67, 4.71, 19.95], [2.91, 14.67, 31.23], [0.8, 16.87, 30.56], [0.8, 13.85, 30.41], [2.91, 17.7, 28.49], [2.9, 14.66, 28.08], [0.8, 16.95, 27.67], [0.8, 15.38, 25.92], [2.9, 17.63, 25.5], [2.9, 14.63, 25.07], [3.04, 13.11, 23.33], [0.96, 15.39, 22.85], [3.04, 17.54, 22.49], [3.22, 16.26, 20.32], [1.15, 18.45, 20.48], [1.16, 15.2, 19.83], [0.8, 9.41, 31.23], [2.9, 11.61, 30.56], [2.91, 8.59, 30.41], [0.8, 12.44, 28.49], [0.8, 9.4, 28.08], [2.91, 11.69, 27.67], [2.91, 10.12, 25.92], [0.8, 12.37, 25.5], [0.8, 9.37, 25.07], [0.67, 7.79, 23.29], [2.79, 10.07, 22.9], [0.95, 12.4, 22.52], [0.53, 10.85, 20.81], [3.24, 13.22, 20.44], [2.28, 10.35, 19.39], [0.8, 19.93, 31.23], [2.9, 1.09, 30.56], [2.91, 19.11, 30.41], [0.8, 1.92, 28.49], [0.8, 19.92, 28.08], [2.91, 1.17, 27.67], [2.91, 20.64, 25.92], [0.8, 1.85, 25.5], [0.8, 19.89, 25.07], [0.9, 18.35, 23.33], [2.93, 20.62, 22.93], [0.78, 1.75, 22.46], [0.96, 0.45, 20.36], [2.79, 2.62, 20.43], [3.15, 20.39, 20.01]], "relaxed_positions_A": [[2.1, 2.12, 7.3], [2.1, 0.01, 7.17], [4.2, 2.11, 7.17], [4.2, 2.11, 9.19], [2.1, 21.04, 9.19], [4.2, 0.01, 9.36], [2.1, 2.11, 11.45], [2.09, 0.01, 11.38], [4.2, 2.11, 11.38], [0.0, 2.1, 13.48], [2.09, 21.04, 13.49], [4.2, 0.0, 13.52], [2.13, 2.11, 15.57], [2.08, 0.01, 15.58], [0.02, 2.09, 15.57], [0.11, 2.14, 17.7], [2.05, 0.06, 17.74], [4.18, 0.06, 17.42], [2.1, 6.32, 7.3], [2.1, 4.21, 7.17], [4.2, 6.32, 7.17], [4.2, 6.32, 9.19], [2.1, 4.2, 9.19], [4.2, 4.21, 9.36], [2.1, 6.32, 11.45], [2.09, 4.22, 11.38], [4.2, 6.32, 11.38], [0.01, 6.31, 13.48], [2.11, 4.21, 13.47], [0.01, 4.21, 13.51], [2.16, 6.31, 15.56], [2.15, 4.21, 15.55], [0.05, 6.33, 15.56], [0.07, 6.24, 17.72], [2.21, 4.22, 17.71], [0.07, 4.18, 17.24], [2.1, 10.53, 7.3], [2.1, 8.42, 7.17], [4.2, 10.53, 7.17], [4.2, 10.53, 9.19], [2.1, 8.41, 9.19], [4.2, 8.42, 9.36], [2.1, 10.53, 11.45], [2.09, 8.42, 11.38], [4.2, 10.52, 11.38], [0.01, 10.53, 13.49], [2.12, 8.41, 13.47], [0.01, 8.42, 13.51], [2.11, 10.52, 15.6], [2.14, 8.42, 15.55], [0.01, 10.52, 15.6], [0.05, 10.53, 17.77], [2.2, 8.4, 17.66], [0.08, 8.4, 17.43], [2.1, 14.74, 7.3], [2.1, 12.63, 7.17], [4.2, 14.74, 7.17], [4.2, 14.74, 9.19], [2.1, 12.62, 9.19], [4.2, 12.63, 9.36], [2.1, 14.73, 11.45], [2.09, 12.63, 11.38], [4.2, 14.73, 11.38], [4.18, 14.74, 13.48], [2.09, 12.63, 13.47], [4.2, 12.63, 13.52], [2.04, 14.75, 15.6], [2.11, 12.64, 15.56], [4.14, 14.71, 15.56], [4.1, 14.78, 17.67], [2.03, 12.53, 17.63], [4.18, 12.64, 17.57], [2.1, 18.95, 7.3], [2.1, 16.84, 7.17], [4.2, 18.94, 7.17], [4.2, 18.94, 9.19], [2.1, 16.83, 9.19], [4.2, 16.84, 9.36], [2.1, 18.94, 11.45], [2.09, 16.84, 11.38], [4.2, 18.94, 11.38], [4.18, 18.94, 13.5], [2.07, 16.84, 13.49], [4.17, 16.84, 13.53], [2.04, 18.95, 15.63], [2.01, 16.85, 15.61], [4.15, 18.96, 15.58], [4.01, 18.99, 17.7], [1.99, 16.77, 17.81], [4.08, 16.9, 17.49], [2.83, 4.03, 31.27], [0.72, 6.23, 30.6], [0.73, 3.21, 30.44], [2.83, 7.07, 28.52], [2.83, 4.03, 28.11], [0.73, 6.31, 27.7], [0.73, 4.74, 25.95], [2.83, 6.99, 25.53], [2.83, 3.99, 25.11], [2.78, 2.48, 23.32], [0.59, 4.72, 22.98], [2.5, 6.76, 22.01], [2.26, 6.34, 19.31], [0.26, 8.13, 20.39], [0.61, 4.66, 19.97], [2.83, 14.55, 31.27], [0.72, 16.76, 30.6], [0.73, 13.73, 30.44], [2.83, 17.59, 28.52], [2.83, 14.55, 28.11], [0.73, 16.83, 27.7], [0.73, 15.26, 25.95], [2.83, 17.51, 25.53], [2.83, 14.51, 25.11], [2.95, 13.0, 23.39], [0.87, 15.31, 22.99], [2.96, 17.47, 22.57], [3.12, 16.25, 20.37], [1.03, 18.4, 20.57], [1.01, 15.23, 19.93], [0.73, 9.29, 31.27], [2.83, 11.49, 30.6], [2.83, 8.47, 30.44], [0.73, 12.33, 28.52], [0.72, 9.29, 28.11], [2.83, 11.57, 27.7], [2.83, 10.0, 25.95], [0.72, 12.25, 25.53], [0.72, 9.25, 25.11], [0.6, 7.72, 23.31], [2.75, 10.02, 22.99], [0.87, 12.36, 22.59], [0.51, 10.9, 20.81], [3.06, 13.22, 20.58], [2.23, 10.36, 19.34], [0.73, 19.81, 31.27], [2.83, 0.97, 30.6], [2.83, 18.99, 30.44], [0.73, 1.8, 28.52], [0.72, 19.81, 28.11], [2.83, 1.05, 27.7], [2.83, 20.52, 25.95], [0.72, 1.73, 25.53], [0.72, 19.77, 25.11], [0.81, 18.26, 23.36], [2.88, 20.52, 22.98], [0.69, 1.66, 22.48], [0.83, 0.43, 20.34], [2.7, 2.54, 20.46], [3.06, 20.31, 20.01]], "largest_force_eV_per_A": 0.048}, "notes_on_the_results": {"warnings": ["The joined cell has rearranged, moving an atom of Si in YSi₂ by 1.8 Å, and another search could end elsewhere.", "The crystals have begun to react or mix, and the values include that. These atoms have lost at least half of their shortest bonds to their own crystal, and are bonded to the other: 1 Si of YSi₂ (from Si to Nb)."]}, "run_times": ["structure search with the learned potential PET-MAD and D3 (150 atoms): 247 s on 16 vCPUs (AMD EPYC).", "r²SCAN+rVV10 relaxation of a slab in our DFT code, 3 runs (60 to 150 atoms): 70 to 923 s each on 16 vCPUs (AMD EPYC).", "r²SCAN+rVV10 single point of a slab in our DFT code, 3 runs (60 to 150 atoms): 54 to 224 s each on 16 vCPUs (AMD EPYC, Intel Xeon)."]}